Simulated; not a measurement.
{"formula": "CeFe2Al10", "space_group": "Cmcm", "property": "Bader charges", "method": {"name": "r²SCAN, with Bader's analysis of the density", "program": "our DFT code", "known_error": "In our tests on over 100 crystals, our DFT code's and VASP's mean charges of an element differed by 0.01 e in the median, and by about 0.3 e at most, in perchlorates, where our DFT code's match a calculation with all the electrons."}, "notes": ["Sites are numbered by element in the order of the structure's list, and are given only where an element's atoms differ by 0.05 e or more.", "A Bader charge is not an oxidation state: in a salt it's usually smaller, and in an alloy it also counts how the atoms share the space.", "Our own script averages the atoms' charges, and gives any maximum of the density on a bond between two like atoms of a non-metal or metalloid to those atoms.", "Electrons between the atoms, as in an electride, count as an atom's unless the density has a maximum there.", "The remaining notes are on the crystal's structure and ground state.", "r²SCAN leaves the 4f electron of trivalent Ce at the Fermi level, which can make an insulator a metal. A partly filled 4f shell has several states in r²SCAN, and a calculation can end in one that is up to 0.1 eV per atom above the lowest.", "r²SCAN can give a metal moments that are too large, or that the real one lacks, and can choose the wrong order."], "structure": {"cell": {"a": 8.914, "b": 10.153, "c": 8.966}, "sites": [["Ce", "4c", 0, 0.1228, 0.25], ["Fe", "8d", 0.25, 0.25, 0], ["Al", "8e", 0.2278, 0, 0], ["Al", "8f", 0, 0.1624, 0.5987], ["Al", "8f", 0, 0.3769, 0.0532], ["Al", "8g", 0.1489, 0.6276, 0.25], ["Al", "8g", 0.2301, 0.3608, 0.25]], "relaxed_in": "r²SCAN", "starting_structure": "a calculated one from the Materials Project"}, "values": {"mean_charges_e": {"Ce": 1.21, "Fe": -3.07, "Al": 0.49}, "charges_of_unlike_sites_e": {"Al1": 0.72, "Al2": 0.43, "Al3": 0.43, "Al4": 0.31, "Al5": 0.58}, "mean_basin_volumes_Å3": {"Ce": 20.3, "Fe": 24.7, "Al": 13.3}}, "ground_state": {"method": "r²SCAN", "program": "our DFT code", "energy_above_hull_meV_per_atom": 0, "magnetic_order": "antiferromagnetic"}, "run_times": {"this_property": ["Our DFT code, r²SCAN single point with Bader charges (52 atoms, 120 k-points, spin-polarised): 9.4 min on 16 vCPUs (AMD EPYC)."]}}